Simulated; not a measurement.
{"formula": "CaY2Pd", "space_group": "Cmcm", "property": "magnetic ground state among collinear orders", "method": {"name": "r²SCAN", "program": "dft", "known_error": "On metals with no moment on V to Ni or in an f shell in our tests, it told rightly whether a magnet has a net moment or is an antiferromagnet in 4 of 7, gave moments to 7 of 18 that have no magnetic order, and made weak magnets' moments several times too large. Its competing phases and elements may have used any of our builds. Put on one zero, their energies agreed within 0.13 meV per atom in nine of ten, but about one magnetic run in fifty ended in another state."}, "notes": ["The moments are spins alone, and a site's is that within a sphere whose radius is about 0.4 of its atom's shortest bond.", "The polarisation is averaged over about 0.1 eV.", "r²SCAN can give a metal moments that are too large, or that the real one lacks, and can choose the wrong order."], "caution": "Some of these results are doubtful; see the notes after them.", "values": {"magnetic_order": "ferromagnetic", "kind_of_order_is_decided_in_this_method": false, "net_moment_μB_per_formula_unit": 1.29, "magnetisation_T": 0.13, "site_moments_μB": {"Ca": 0.07, "Y": 0.17, "Pd": 0.06}, "spin_polarisation_at_fermi_level_percent": 10, "list_of_orders": [{"order": "parallel spins", "energy_meV_per_magnetic_atom": 0}, {"order": "spins opposed in half of the Y–Y pairs at 3.51 Å", "energy_meV_per_magnetic_atom": 26}, {"order": "no moments", "energy_meV_per_magnetic_atom": 38}]}, "structure": {"cell": {"a": 3.904, "b": 12.59, "c": 9.486}, "sites": [["Ca", "4c", 0, 0.0722, 0.25], ["Y", "8f", 0, 0.3558, 0.0619], ["Pd", "4c", 0, 0.7623, 0.25]], "relaxed_in": "r²SCAN", "starting_structure": "a calculated one from the Alexandria database"}, "ground_state": {"method": "r²SCAN", "program": "dft", "energy_above_hull_meV_per_atom": 67}, "notes_on_the_results": {"notes": ["By their coarse meshes of k-points, the list's energies can be several meV off.", "The magnetic order is undecided, since a rougher run with opposed spins, which are slight within the atomic spheres, ended near or below parallel spins and wasn't followed up. The values are for the lowest of the other states.", "No state is clearly lower than this one, of those found from 14 collinear starts. The list's distances and energies, per Y, are from rougher runs with fewer k-points, on the structure relaxed from parallel spins. With the two compared states relaxed and with the full k-points, the best other state lies 21 meV per Y higher. Most of the moment lies outside the spheres of the atoms that count as magnetic, so these energies aren't couplings between those atoms' spins. One rougher run, whose opposed spins are slight within the atomic spheres, ended 0.4 meV per Y above parallel spins, and isn't counted among the other states. So parallel spins may lead by less or not at all."]}}